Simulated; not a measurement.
{"formula": "Y2ZnGe", "space_group": "P2_1/m", "property": "a calculation that gave no result", "of": {"calculation": "magnetocrystalline anisotropy", "settings": {"functional": "r2SCAN", "self-consistent": false}}, "method": {"name": "magnetocrystalline anisotropy, for the crystal as relaxed in r²SCAN", "program": "dft"}, "caution": "The crystal's structure or ground state is in some doubt; see the notes after the results.", "structure": {"cell": {"a": 5.803, "b": 4.074, "c": 8.34, "beta": 108.99}, "sites": [["Y", "2e", 0.2106, 0.25, 0.4287], ["Y", "2e", 0.7117, 0.25, 0.9302], ["Zn", "2e", 0.639, 0.25, 0.286], ["Ge", "2e", 0.1389, 0.25, 0.7882]], "relaxed_in": "r²SCAN", "starting_structure": "a calculated one from the Alexandria database"}, "ground_state": {"method": "r²SCAN", "program": "dft", "energy_above_hull_meV_per_atom": 49, "magnetic_order": "ferromagnetic", "kind_of_order_is_decided_in_this_method": false}, "notes_on_the_results": {"notes": ["The anisotropy is not settled, since the spins' response to spin–orbit coupling could not be solved.", "The remaining notes are on the crystal's structure and ground state.", "DFT often gives a metal weak moments that the real one lacks, so this one's may not be real."]}, "run_times": {"this_calculation": ["r²SCAN single point with force-theorem magnetic anisotropy, stopped by an error (8 atoms, 252 k-points, spin-polarised): 68 s on 16 vCPUs (Intel Xeon)."]}}